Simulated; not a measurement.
{"formula": "ZrFe2Si2", "space_group": "I4/mmm", "property": "electric field gradients and quadrupole couplings", "method": {"name": "r²SCAN", "program": "dft", "known_error": "In our tests on 74 crystals, none a known magnet or with a U, 83 quadrupole couplings lay typically 10% from the measured ones, but small ones can be far off, and in four salts with nearly degenerate d orbitals Fe's Mössbauer splittings were mostly 1.6 to 3 times too large."}, "notes": ["The gradients are for atoms at rest. Vzz is the tensor's principal value of largest size. A coupling is the size of eQVzz/h, for the isotope's tabulated quadrupole moment Q (Stone, IAEA, INDC(NDS)-0833, 2021).", "The gradients are those of the magnetic state, whose order, uneven filling of the orbitals or slight distortion can give a site a gradient or an asymmetry that the structure's symmetry forbids. Where it makes a site's atoms differ, the largest is given. An NQR line leaves out the hyperfine field of that order, which would split it.", "The remaining notes are on the crystal's structure and ground state.", "r²SCAN can give a metal moments that are too large, or that the real one lacks, and can choose the wrong order."], "caution": "Some of these results are doubtful; see the notes after them.", "structure": {"cell": {"a": 3.676, "c": 10.563}, "sites": [["Zr", "2a", 0, 0, 0], ["Fe", "4d", 0, 0.5, 0.25], ["Si", "4e", 0, 0, 0.3912]], "relaxed_in": "r²SCAN", "starting_structure": "a calculated one from the Materials Project"}, "values": {"sites": {"Zr": {"Vzz_1e21_V_per_m2": 1.02, "asymmetry": 0.0, "Vzz_axis": "along c", "isotope": "91Zr", "quadrupole_coupling_size_MHz": 4.33, "highest_NQR_line_MHz": 1.3}, "Fe": {"Vzz_1e21_V_per_m2": 1.48, "asymmetry": 0.0}, "Si": {"Vzz_1e21_V_per_m2": 0.74, "asymmetry": 0.0}}}, "ground_state": {"method": "r²SCAN", "program": "dft", "energy_above_hull_meV_per_atom": 0, "magnetic_order": "antiferromagnetic"}, "notes_on_the_results": {"notes": ["At Fe and Si, a coarser mesh of k-points may change the gradient by up to a quarter, or by 0.04 × 10²¹ V/m² where it is small.", "The remaining notes are on the crystal's structure and ground state.", "The crystal's relaxation moved far from the starting structure."]}, "run_times": {"this_property": ["r²SCAN single point with electric field gradients, 2 runs (10 atoms, spin-polarised): 32 s (1,296 k-points) and 67 s (2,890 k-points) on 16 vCPUs (AMD EPYC)."]}}